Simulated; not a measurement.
{"material": "amorphous La₀.₇Nd₀.₃O₁.₅ on GaN", "family": "amorphous insulators on GaN and silicon carbide", "design": {"channel": "GaN", "host": "La", "guest": "Nd", "share": 0.3, "nitrogen": 0}, "what": "one cell of amorphous La₀.₇Nd₀.₃O₁.₅", "formula": "La25Nd11O54", "method": "Quenched from the melt with the learned potential PET-MAD, which also gave the vibrations, and relaxed with its cell in r²SCAN (our DFT code). The gap with vibrations is from one snapshot, so its difference from the gap at rest is noisy. A gap is at Γ. It passes over one filled level for every 20 anions, and up to as many empty ones that are spread over fewer than ten atoms. The optical permittivity is from r²SCAN in VASP.", "check_against_measurements": {"summary": "Barriers for holes were compared with 18 photoemission values from three groups, mostly of simple oxides on GaN. A change of insulator within one group's values was 0.63 eV off, against 1.03 eV for predicting no change, but among the metal oxides alone it was hardly better than predicting no change. Barriers for electrons failed the same check (1.6 eV off, no better than no change), and oxynitrides, the interface's own dipole and the other properties are unchecked.", "properties": {"barrier for holes": {"bar": "missed, with an error in a change of 0.63 eV, where 0.5 was allowed and predicting no change gives 1.03", "least_change_taken_as_resolved": "0.65 eV"}}, "failed": {"barrier for electrons": "an error in a change of 1.63 eV, against a bar of 0.50 and 1.60 for predicting no change"}}, "known_limit": "Against 12 measured cases on GaN and SiC, ten of this method's conduction edges were within about 0.8 eV, as often high as low. MgO's was about 3 eV too low, and that of an oxide of Al and Ti 1.5 eV too high. So a change in the barrier for electrons between insulators was no better than predicting none. Where our DFT code holds a lanthanide's 4f shell in the core, it uses pslibrary's PAW files with an added f projector. That projector was set by agreement with VASP, so a repeat in VASP isn't wholly independent.", "caveats": ["The learned potential treated Nd as La. DFT has Nd with its 4f shell in the core, so the edges leave out any 4f levels.", "By our own rule, a cell is partly crystallised if its cations' strongest Bragg peak is over half a perfect crystal's. Glassy ones have 0.15 to 0.4 of it, and some lie between.", "The hybrid's gaps of these glasses can miss those of real films by about 2 eV either way. Silica's is 9.9 eV against a measured 8.9 (Afanas'ev and Stesmans, 2000), and MgO's barriers on GaN are 2.3 eV for holes and 0.1 for electrons, against a measured 1.2 and 2.8 (Supardan and colleagues, 2019)."], "quench_ps": 13.8, "partly_crystallised": true, "density_g_cm3": 6.512, "optical_permittivity_zz": 4.361, "gap_ev": {"r2scan": 3.893, "hse06": 4.866, "dielectric_dependent_pbe0": 5.424, "dielectric_dependent_pbe0_with_vibrations": 5.133}, "cations": {"La": {"anions_around": 6.4, "median_bond_angstrom": 2.448}, "Nd": {"anions_around": 6.818, "median_bond_angstrom": 2.437}}, "largest_force_left_ev_angstrom": 0.053, "structure_from_learned_potential": {"lattice_angstrom": [[11.521, 0.0, 0.0], [0.0, 11.521, 0.0], [0.0, 0.0, 11.521]], "sites_fractional": [["O", 0.8301, 0.7577, 0.1488], ["O", 0.0685, 0.4244, 0.4682], ["Nd", 0.9849, 0.8052, 0.7775], ["La", 0.9603, 0.4367, 0.2897], ["O", 0.7781, 0.0509, 0.2658], ["La", 0.0046, 0.7458, 0.4732], ["La", 0.7907, 0.206, 0.3988], ["La", 0.1973, 0.2705, 0.3919], ["O", 0.4399, 0.433, 0.1645], ["O", 0.6202, 0.4193, 0.5109], ["O", 0.866, 0.2209, 0.5921], ["Nd", 0.7457, 0.5809, 0.5162], ["O", 0.3504, 0.9205, 0.4774], ["La", 0.2742, 0.2463, 0.771], ["La", 0.4499, 0.4677, 0.6187], ["Nd", 0.1929, 0.5717, 0.8631], ["O", 0.2644, 0.3727, 0.9551], ["O", 0.6156, 0.0829, 0.6844], ["O", 0.3472, 0.4451, 0.4185], ["La", 0.5233, 0.3479, 0.3342], ["La", 0.0224, 0.7133, 0.0908], ["O", 0.1648, 0.1444, 0.1243], ["O", 0.1854, 0.8181, 0.8504], ["O", 0.9236, 0.1958, 0.0664], ["O", 0.0295, 0.4187, 0.8499], ["O", 0.8217, 0.8012, 0.5104], ["O", 0.2496, 0.4421, 0.6934], ["O", 0.6863, 0.4371, 0.0219], ["O", 0.9887, 0.6532, 0.9084], ["La", 0.8465, 0.4988, 0.8858], ["O", 0.3618, 0.6767, 0.5981], ["O", 0.8278, 0.4666, 0.6745], ["O", 0.6053, 0.8797, 0.1593], ["O", 0.6428, 0.664, 0.3435], ["La", 0.4492, 0.7865, 0.0577], ["Nd", 0.7292, 0.2487, 0.0681], ["O", 0.715, 0.0621, 0.9545], ["O", 0.4388, 0.2718, 0.6373], ["O", 0.3706, 0.1827, 0.3239], ["La", 0.4607, 0.0927, 0.5489], ["Nd", 0.7121, 0.9021, 0.6417], ["O", 0.6095, 0.7046, 0.6024], ["O", 0.8928, 0.9835, 0.6968], ["Nd", 0.686, 0.2967, 0.6888], ["La", 0.1856, 0.9871, 0.9717], ["Nd", 0.9889, 0.0547, 0.1981], ["O", 0.5349, 0.86, 0.8815], ["O", 0.9549, 0.9277, 0.9562], ["Nd", 0.7579, 0.8447, 0.3179], ["La", 0.4854, 0.4447, 0.9615], ["La", 0.2846, 0.5505, 0.2235], ["O", 0.1969, 0.6179, 0.0627], ["La", 0.0031, 0.3674, 0.6519], ["La", 0.5765, 0.6789, 0.802], ["La", 0.2863, 0.8586, 0.6788], ["O", 0.7576, 0.3627, 0.2738], ["O", 0.1618, 0.6841, 0.3513], ["La", 0.4846, 0.7551, 0.4413], ["O", 0.5826, 0.4674, 0.773], ["La", 0.7421, 0.8618, 0.9945], ["La", 0.5197, 0.0599, 0.8741], ["O", 0.7964, 0.2892, 0.8559], ["Nd", 0.7219, 0.5755, 0.1676], ["La", 0.0166, 0.0567, 0.5469], ["La", 0.5436, 0.0399, 0.2601], ["La", 0.9016, 0.1092, 0.8623], ["O", 0.5566, 0.2087, 0.1651], ["O", 0.0002, 0.1883, 0.3557], ["O", 0.379, 0.7525, 0.251], ["La", 0.0816, 0.3218, 0.0268], ["O", 0.0261, 0.927, 0.3724], ["Nd", 0.2046, 0.5638, 0.5303], ["O", 0.7684, 0.7742, 0.8038], ["O", 0.1052, 0.8854, 0.6076], ["O", 0.3527, 0.0439, 0.7403], ["O", 0.8877, 0.6057, 0.3645], ["La", 0.2279, 0.8759, 0.3119], ["O", 0.0625, 0.6416, 0.6482], ["O", 0.1477, 0.2029, 0.5879], ["O", 0.1537, 0.3884, 0.2236], ["O", 0.6026, 0.922, 0.4422], ["O", 0.4539, 0.243, 0.9185], ["O", 0.3986, 0.619, 0.8932], ["O", 0.5968, 0.1747, 0.4186], ["Nd", 0.3537, 0.221, 0.1065], ["O", 0.1089, 0.1547, 0.872], ["O", 0.9227, 0.5074, 0.103], ["O", 0.3857, 0.0084, 0.0546], ["O", 0.1277, 0.891, 0.1402], ["O", 0.618, 0.671, 0.0166]]}, "structure_after_r2scan": {"lattice_angstrom": [[11.69, -0.176, -0.166], [-0.176, 11.372, -0.26], [-0.166, -0.26, 11.372]], "sites_fractional": [["O", 0.8277, 0.7482, 0.1396], ["O", 0.0541, 0.4245, 0.4684], ["Nd", 0.9736, 0.809, 0.7985], ["La", 0.9463, 0.4174, 0.29], ["O", 0.7862, 0.0315, 0.2116], ["La", 0.9985, 0.7444, 0.4657], ["La", 0.7641, 0.168, 0.3838], ["La", 0.1921, 0.2682, 0.3783], ["O", 0.4415, 0.4215, 0.1698], ["O", 0.5875, 0.4642, 0.5288], ["O", 0.8562, 0.2047, 0.5699], ["Nd", 0.7399, 0.5946, 0.5119], ["O", 0.3947, 0.9339, 0.4442], ["La", 0.251, 0.2433, 0.761], ["La", 0.431, 0.4886, 0.6516], ["Nd", 0.1811, 0.588, 0.8459], ["O", 0.2944, 0.3185, 0.9598], ["O", 0.6065, 0.0737, 0.6894], ["O", 0.3327, 0.4501, 0.4211], ["La", 0.5231, 0.3581, 0.3548], ["La", 0.0228, 0.696, 0.1067], ["O", 0.1742, 0.1519, 0.1379], ["O", 0.1845, 0.8226, 0.8525], ["O", 0.9224, 0.2124, 0.0639], ["O", 0.0486, 0.4163, 0.8486], ["O", 0.8203, 0.7912, 0.5128], ["O", 0.2294, 0.4516, 0.6831], ["O", 0.6974, 0.4216, 0.0304], ["O", 0.9865, 0.6502, 0.9096], ["La", 0.8491, 0.4799, 0.8979], ["O", 0.3536, 0.6885, 0.5717], ["O", 0.8286, 0.4748, 0.6473], ["O", 0.5965, 0.8637, 0.1695], ["O", 0.6386, 0.6574, 0.3398], ["La", 0.4428, 0.7744, 0.0544], ["Nd", 0.7122, 0.2311, 0.0842], ["O", 0.7167, 0.0693, 0.9446], ["O", 0.4403, 0.2885, 0.6845], ["O", 0.3727, 0.1905, 0.3437], ["La", 0.4554, 0.1096, 0.5596], ["Nd", 0.7222, 0.9143, 0.6378], ["O", 0.6094, 0.7358, 0.6092], ["O", 0.9148, 0.9742, 0.6896], ["Nd", 0.6788, 0.3162, 0.665], ["La", 0.187, 0.99, 0.9838], ["Nd", 0.9838, 0.0508, 0.1834], ["O", 0.5436, 0.8609, 0.9035], ["O", 0.9568, 0.9403, 0.967], ["Nd", 0.7675, 0.8472, 0.3147], ["La", 0.5012, 0.4382, 0.9611], ["La", 0.2883, 0.5461, 0.2208], ["O", 0.2041, 0.6037, 0.0497], ["La", 0.9867, 0.3601, 0.6461], ["La", 0.5962, 0.6843, 0.807], ["La", 0.2674, 0.8507, 0.6699], ["O", 0.7502, 0.3513, 0.2897], ["O", 0.147, 0.6751, 0.3357], ["La", 0.4906, 0.7524, 0.4374], ["O", 0.6119, 0.4759, 0.7887], ["La", 0.7401, 0.8836, 0.0136], ["La", 0.5172, 0.0603, 0.8708], ["O", 0.8196, 0.2949, 0.8147], ["Nd", 0.7247, 0.5739, 0.172], ["La", 0.0077, 0.0565, 0.5253], ["La", 0.5108, 0.0106, 0.2705], ["La", 0.8999, 0.1176, 0.8595], ["O", 0.5735, 0.1867, 0.2206], ["O", 0.9925, 0.1805, 0.3474], ["O", 0.3728, 0.7501, 0.2518], ["La", 0.0982, 0.3186, 0.0284], ["O", 0.9652, 0.9149, 0.3514], ["Nd", 0.1953, 0.5608, 0.5168], ["O", 0.772, 0.7949, 0.8125], ["O", 0.1473, 0.9023, 0.5198], ["O", 0.3442, 0.0442, 0.7371], ["O", 0.8758, 0.5988, 0.3573], ["La", 0.2259, 0.8704, 0.3234], ["O", 0.0946, 0.6904, 0.6518], ["O", 0.1426, 0.2022, 0.5768], ["O", 0.1462, 0.3963, 0.2262], ["O", 0.6487, 0.9615, 0.4326], ["O", 0.5263, 0.2332, 0.9822], ["O", 0.3966, 0.6016, 0.8433], ["O", 0.6038, 0.2217, 0.4833], ["Nd", 0.3748, 0.2164, 0.119], ["O", 0.1056, 0.1464, 0.8729], ["O", 0.9219, 0.5077, 0.1063], ["O", 0.3872, 0.0046, 0.0704], ["O", 0.1262, 0.8908, 0.1492], ["O", 0.5904, 0.6415, 0.0239]]}, "run_times": ["r²SCAN and HSE06 on the channel's crystal in our DFT code (4 atoms): 11 s on 16 vCPUs (Intel Xeon).", "melt, quench and vibrations of the glass with PET-MAD, 6 runs (90 atoms): 1,825 to 2,388 s each on 4 vCPUs (AMD EPYC).", "r²SCAN relaxation of the glass in our DFT code, 6 runs (90 atoms): 134 to 750 s each on 16 vCPUs (AMD EPYC, Intel Xeon).", "levels of the glass in our DFT code, once with HSE06 and twice with dielectric-dependent PBE0, 6 runs (90 atoms): 271 to 945 s each on 16 vCPUs (AMD EPYC, Intel Xeon).", "melt and quench of the insulator on the channel with PET-MAD, 10 runs (277 atoms): 642 to 1,619 s each on 16 vCPUs (AMD EPYC, Intel Xeon).", "r²SCAN relaxation of the stack in our DFT code, 10 runs (367 atoms): 514 to 1,457 s each on 16 vCPUs (Intel Xeon)."]}